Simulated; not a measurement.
{"formula": "In7AlSb8", "space_group": "F-43m", "property": "surface energy and band edges", "of": {"face": "(1 1 1)", "terminations": ["half a plane of Sb, with In3Al at 2.71 Å beneath it as cut", "half a plane of Sb, with 3 Sb at 0.10 Å beneath it as cut"]}, "method": {"name": "r²SCAN+rVV10 on a slab", "program": "dft"}, "notes": ["The cut leaves half of one plane on each side, and a face that ends in a whole plane can have very different values.", "The cut breaks 6.2 In–Sb (2.81 to 2.83 Å) and 0.7 Al–Sb (2.71 Å) bonds per nm², for the two new faces together.", "The slab's two sides differ, so its energy and stress are their means, and any pair of numbers is in the order of the terminations.", "The slab is bare and stoichiometric. A learned potential (PET-OMat) chose its cut.", "The values leave out spin–orbit coupling.", "The remaining notes are on the crystal's structure and ground state.", "The ground state's two gaps alone don't show whether spin–orbit coupling has inverted the bands.", "With spin–orbit coupling a gap in r²SCAN+rVV10 is usually too narrow, unless the bands are inverted, so it needn't be nearer the real one than the gap without."], "caution": "Some of these results are doubtful; see the notes after them.", "structure": {"cell": {"a": 12.947}, "sites": [["In", "4a", 0, 0, 0], ["In", "24g", 0.0008, 0.25, 0.25], ["Al", "4b", 0.5, 0.5, 0.5], ["Sb", "16e", 0.3792, 0.3792, 0.3792], ["Sb", "16e", 0.875, 0.875, 0.875]], "relaxed_in": "r²SCAN+rVV10", "starting_structure": "an ordered model of a disordered alloy, made by putting other elements into a structure from the Materials Project or the Crystallography Open Database and relaxing it with the learned potential PET-OMat", "slab": {"atoms": 96, "thickness_A": 22.4, "surface_cell": {"a": 9.15, "b": 15.86, "gamma": 90.0}}}, "values": {"mean_surface_energy_J_per_m2": null, "ionisation_energy_eV": null, "electron_affinity_eV": null}, "ground_state": {"method": "r²SCAN+rVV10", "program": "dft", "energy_above_hull_meV_per_atom": 5, "magnetic_order": "none"}, "notes_on_the_results": {"notes": ["As cut, the slab seems to have an electric field inside, from a polar cut or from charge that passes between its sides, and it wasn't relaxed. Another termination of this face needn't have one. Such a field tilts a slab's levels, and makes its energy depend on its thickness. So its figures are unreliable, and none is given as a value.", "The remaining notes are on the crystal's structure and ground state.", "In r²SCAN+rVV10, a gap as narrow as this crystal's is often half the real one, or less."], "on_the_method": {"known_error": "None applies, since it gives no value."}}, "run_times": {"this_property": ["The learned potential PET-OMat, first guess at the structure, which DFT may not use (16 atoms): 7 s on 4 vCPUs (Intel Xeon).", "The learned potential PET-OMat, screening and relaxations of candidate slabs, 4 runs (at most 128 atoms): from 96 s (1 face) to 4.3 min (7 faces) on 16 vCPUs, summing to 9.2 min.", "r²SCAN+rVV10 single point, 19 runs: from 24 s (48 atoms, 4 k-points, cell with vacuum) to 9.6 min (96 atoms, 24 k-points, cell with vacuum) on 16 vCPUs, summing to 51 min.", "r²SCAN+rVV10 single point, 5 runs: from 34 s (32 atoms, 4 k-points, cell with vacuum) to 66 s (16 atoms, 96 k-points) on 4 vCPUs (AMD EPYC), summing to 4.4 min.", "r²SCAN+rVV10 relaxation in a fixed cell, 4 runs (cell with vacuum): from 21 s (32 atoms, 9 k-points, 4 steps) to 2.7 min (80 atoms, 6 k-points, 6 steps) on 16 vCPUs (AMD EPYC), summing to 4.8 min.", "r²SCAN+rVV10 single point with band energies, 2 runs (cell with vacuum): 58 s (48 atoms, 16 k-points, bands at 8 k-points) and 3.9 min (80 atoms, 12 k-points, bands at 12 k-points) on 16 vCPUs (AMD EPYC).", "r²SCAN+rVV10 single point with band energies, 2 runs (16 atoms, bands at 1 k-point): 13 s (3×3×3 k-mesh) and 19 s (4×4×4 k-mesh) on 4 vCPUs (AMD EPYC).", "HSE06 single point (16 atoms, 3×3×3 k-mesh): 22 s on 16 vCPUs (Intel Xeon).", "HSE06 single point (48 atoms, 4 k-points, cell with vacuum): 37 min on 32 vCPUs (AMD EPYC).", "HSE06 single point (32 atoms, 4 k-points, cell with vacuum): 13 min on 16 vCPUs (AMD EPYC).", "Together these used 42 vCPU-hours.", "These runs were for 6 cuts of its faces together."]}}